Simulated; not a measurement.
{"formula": "Hf3ZrRh2", "space_group": "P4/mmm", "property": "relaxed structure and formation energy", "method": {"name": "r²SCAN", "program": "dft", "known_error": "On alloys and other crystals with few anions or none in our tests, it missed measured formation enthalpies by 0.05 eV per atom and volumes by 1.5% on average. Its competing phases and elements may have used any of our builds. Put on one zero, their energies agreed within 0.13 meV per atom in nine of ten, but about one magnetic run in fifty ended in another state."}, "notes": ["A learned potential took the relaxation's first steps, and DFT finished it. No distortion of lower symmetry was looked for, except any that an order of spins or orbitals brings, so the crystal may be unstable against one.", "The values with spin–orbit coupling rest on a further run, with no atom moved. All the others leave it out.", "The hull is built from a list of measured and predicted phases of these elements, in the same method. Most of those were relaxed by a learned potential and then loosely by DFT, which in a few left the potential's cell as it was.", "In our tests the cohesive energies of 22 transition metals missed by 0.4 eV per atom on average, and a compound carries its elements' errors in proportion.", "The states at the Fermi level are averaged over about 0.1 eV.", "A label such as Hf1 counts that element's sites, in the structure's order.", "The formation energy is relative to hcp Hf, ω-Zr (lower in r²SCAN than its usual form) and fcc Rh."], "structure": {"cell": {"a": 3.283, "c": 10.529}, "sites": [["Hf", "1a", 0, 0, 0], ["Hf", "2g", 0, 0, 0.3035], ["Zr", "1d", 0.5, 0.5, 0.5], ["Rh", "2h", 0.5, 0.5, 0.1475]], "relaxed_in": "r²SCAN", "before_relaxation": {"source": "a calculated one from the Alexandria database", "space_group": "P4/mmm", "cell": {"a": 3.299, "c": 10.541}, "sites": [["Hf", "1a", 0, 0, 0], ["Hf", "2g", 0, 0, 0.3041], ["Zr", "1d", 0.5, 0.5, 0.5], ["Rh", "2h", 0.5, 0.5, 0.1482]]}}, "values": {"formation_energy_eV_per_atom": -0.611, "energy_above_hull_meV_per_atom": 29, "cohesive_energy_eV_per_atom": 6.55, "band_gap_eV": 0.0, "states_at_fermi_level_per_eV_per_atom": 0.69, "unenhanced_sommerfeld_coefficient_mJ_per_K2_per_mol_of_atoms": 1.63, "density_g_per_cm3": 12.18, "volume_Å3_per_atom": 18.91, "magnetic_order": "none", "formation_energy_with_spin_orbit_eV_per_atom": -0.616, "band_gap_with_spin_orbit_eV": 0.0, "states_at_fermi_level_with_spin_orbit_per_eV_per_atom": 0.71, "dimensions_of_bonding": 3, "is_polar": false, "nearest_neighbours_Å": {"Hf–Rh": 2.79, "Hf–Zr": 3.11}, "neighbours": {"Hf1": "8 Rh at 2.79 Å and 6 Hf (2 at 3.20 and 4 at 3.28 Å)", "Hf2": "4 Rh at 2.84 Å, 4 Zr at 3.11 Å and 5 Hf (1 at 3.20 and 4 at 3.28 Å)", "Zr": "8 Hf at 3.11 Å and 4 Zr at 3.28 Å", "Rh": "8 Hf (4 at 2.79 and 4 at 2.84 Å) and 5 Rh (1 at 3.11 and 4 at 3.28 Å)"}, "shortest_distances_of_other_pairs_Å": {"Zr–Rh": 3.71}, "lowest_mixture_of_other_formulas": [{"formula": "HfRh", "space_group": "Cmcm", "share_of_atoms": 0.5, "formation_energy_eV_per_atom": -0.946, "structure_is_by_analogy": true}, {"formula": "Hf2Rh", "space_group": "Fd-3m", "share_of_atoms": 0.25, "formation_energy_eV_per_atom": -0.639, "structure_is_from": "the Materials Project"}, {"formula": "HfZr2", "space_group": "P6/mmm", "share_of_atoms": 0.25, "formation_energy_eV_per_atom": -0.03, "structure_is_from": "OQMD"}], "energy_above_that_mixture_meV_per_atom": 29}, "notes_on_the_results": {"notes": ["Another structure of this formula, one from OQMD in space group P4mm, lies 18 meV per atom below the crystal. That structure has a formation energy of −0.629 eV per atom and 18.8 Å³ per atom, and is listed with 6 atoms in its primitive cell. On its own mesh of k-points, that structure's gap is zero in r²SCAN.", "No lower state came from starting with parallel or opposed spins."]}, "run_times": {"relaxation_and_ground_state": ["The learned potential PET-MAD, first guess at the structure, which DFT may not use (6 atoms): 14 s on 4 vCPUs (AMD EPYC).", "r²SCAN single point, 11 runs: from 9 s (6 atoms, 288 k-points, light settings) to 34 s (12 atoms, 144 k-points, spin-polarised, light settings) on 4 vCPUs (AMD EPYC), summing to 3.4 min.", "r²SCAN relaxation (6 atoms, 324 k-points, 5 steps): 18 s on 4 vCPUs (AMD EPYC).", "r²SCAN single point with band energies (6 atoms, 392 k-points, bands at 196 k-points): 23 s on 4 vCPUs (AMD EPYC).", "r²SCAN single point with density of states (6 atoms, 243 k-points, 1,944-point k-mesh for the density of states): 12 s on 4 vCPUs (AMD EPYC).", "r²SCAN+SOC single point with density of states (6 atoms, 243 k-points, 1,944-point k-mesh for the density of states): 22 s on 16 vCPUs (AMD EPYC).", "Together these used 24 vCPU-minutes."]}}